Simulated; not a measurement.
{"formula": "AgNiSe2", "space_group": "P6_3/mmc", "property": "Bader charges", "method": {"name": "r²SCAN, with Bader's analysis of the density", "program": "our DFT code", "known_error": "In our tests on over 100 crystals, our DFT code's and VASP's mean charges of an element differed by 0.01 e in the median, and by about 0.3 e at most, in perchlorates, where our DFT code's match a calculation with all the electrons."}, "notes": ["A Bader charge is not an oxidation state: in a salt it's usually smaller, and in an alloy it also counts how the atoms share the space.", "Our own script averages the atoms' charges, and gives any maximum of the density on a bond between two like atoms of a non-metal or metalloid to those atoms.", "Electrons between the atoms, as in an electride, count as an atom's unless the density has a maximum there.", "The remaining notes are on the crystal's structure and ground state.", "Without a U, r²SCAN can turn an insulating sulfide or selenide with moments into a metal, as r²SCAN did GaV₄S₈ in our tests, though most such metals had no gap in HSE06 either.", "r²SCAN can give a metal moments that are too large, or that the real one lacks, and can choose the wrong order."], "caution": "The crystal's structure or ground state is in some doubt; see the notes after the results.", "values": {"mean_charges_e": {"Ag": 0.22, "Ni": 0.6, "Se": -0.41}, "mean_basin_volumes_Å3": {"Ag": 25.7, "Ni": 10.5, "Se": 23.3}}, "structure": {"cell": {"a": 3.561, "c": 15.085}, "sites": [["Ag", "2c", "1/3", "2/3", 0.25], ["Ni", "2a", 0, 0, 0], ["Se", "4f", "1/3", "2/3", 0.085]], "relaxed_in": "r²SCAN", "starting_structure": "a calculated one from the Alexandria database"}, "ground_state": {"method": "r²SCAN", "program": "our DFT code", "energy_above_hull_meV_per_atom": 59, "magnetic_order": "antiferromagnetic"}, "notes_on_the_results": {"notes": ["The remaining notes are on the crystal's structure and ground state.", "The Ni ions lie on a symmetry axis and, by a rough count from the net moment, may have their d level partly filled, and no run started from a Jahn–Teller distortion that alternates from ion to ion. So r²SCAN could have missed a gap that needs such a distortion, or an order of the orbitals or charges."]}, "run_times": {"this_property": ["Our DFT code, r²SCAN single point with Bader charges (8 atoms, 784 k-points, spin-polarised): 17 s on 16 vCPUs (AMD EPYC)."]}}